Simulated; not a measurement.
{"formula": "YNiAuIn", "space_group": "F-43m", "property": "plasma frequency and Fermi velocity", "method": {"name": "r²SCAN", "program": "The DFT code and BoltzTraP2 26.3.1", "known_error": "In our tests on 28 metals, its plasma frequencies missed the measured ones by 13% in the median and were mostly too high, most of all in the magnets Fe and FeSn, at 1.7 and 2.6 times the measured."}, "notes": ["BoltzTraP2 interpolated the bands from 220 irreducible k-points. The sums over the Fermi surface are at 300 K, without spin–orbit coupling. The plasma frequency is Drude's, unscreened. All electrons are taken to have one mean free path λ, which isn't calculated. Correlations that make electrons heavier are left out."], "structure": {"cell": {"a": 6.73}, "sites": [["Y", "4a", 0, 0, 0], ["Ni", "4c", 0.25, 0.25, 0.25], ["Au", "4d", 0.75, 0.75, 0.75], ["In", "4b", 0.5, 0.5, 0.5]], "relaxed_in": "r²SCAN", "starting_structure": "a calculated one from the Alexandria database"}, "values": {"plasma_frequency_eV": 5.68, "rms_fermi_velocity_1e5_m_per_s": 6.41, "resistivity_times_mean_free_path_1e-16_ohm_m2": 10.2}, "ground_state": {"method": "r²SCAN", "program": "dft", "energy_above_hull_meV_per_atom": 156, "magnetic_order": "none"}, "notes_on_the_results": {"notes": ["On their own k-mesh, these sums have 0.57 states per eV and atom at the Fermi level."]}, "run_times": {"this_property": ["r²SCAN single point with band energies, 5 runs (4 atoms, 8×8×8 k-mesh): from 10 s (bands at 45 k-points) to 26 s (bands at 320 k-points) on 4 vCPUs (Intel Xeon), summing to 88 s.", "BoltzTraP2, band interpolation and Boltzmann transport, 3 runs (4 atoms, 4 bands): from 7 s (104 irreducible k-points) to 11 s (220 irreducible k-points) on 4 vCPUs (AMD EPYC), summing to 28 s.", "Together these used 7.7 vCPU-minutes."]}}